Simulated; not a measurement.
{"material": "NbPt₂ on ZnSe(001)", "family": "metallic compounds on III–V and II–VI semiconductors", "design": {"semiconductor": "ZnSe", "face": "(001)", "contact": "NbPt2"}, "name": "NbPt₂ on ZnSe(001)", "semiconductor": "ZnSe", "semiconductor_face": "(001)", "contact": "NbPt2", "contact_structure": "relaxed from COD 1523673", "contact_space_group": "Immm", "spin": "none, so any magnetic order is left out", "terminating_element": null, "segregated_element": null, "method": "Periodic cells of alternating semiconductor and contact, each with two interfaces and its own orientation of the contact, which takes the strain. The learned potential PET-MAD chose each cell's endings and arrangement. Our DFT code then relaxed all but the semiconductor's middle in r²SCAN (PAW, 480 eV). A barrier joins r²SCAN's Fermi level to the bulk's HSE06 band edges through the electrostatic potential in that middle, with spin–orbit coupling in the valence edge. It and the interface energy are means of the cell's two interfaces. The interface energy is against the bulk semiconductor and the strained contact, whose strain energy is the learned potential's, at the chemical potentials given, which are in the middle of any range that is left free, and against the pure element for any added atoms. That with no reservoir has each cell at the potentials that favour it least, of those that the two crystals allow. A relaxation has settled once its forces are under 0.12 eV/Å and the next step promises under 0.03 eV, or once they are under 0.35 eV/Å and two steps have gained under 0.03 eV.", "check_against_measurements": {"summary": "This method failed its comparison with measurements on such contacts. Against 47 published barriers of cleanly laid contacts on III–V crystals, nearly all pure metals and two on an antimony-covered face, it was 0.30 eV off (root mean square), and 0.19 eV too low on average. The difference between two contacts on one crystal was 0.22 eV off, which is worse than the 0.17 eV of predicting none, though the difference between two semiconductors under one metal did beat that. These compounds, the ordered alloys and interface energies are unchecked. So these values are this method's, and aren't known to be a real contact's.", "properties": {}}, "notes": ["every interface is clean and at 0 K; the search lets the outer 3 to 4 Å of each crystal mix, which for a reactive metal can take up most or all of the contact, as that may be only 11 Å thick", "the search is short and can miss the lowest arrangement, and the barriers have no image lowering or band bending", "the k-mesh is shifted to leave out the zone's centre, so states at a band's very edge aren't sampled; a negative barrier means that the Fermi level lies in the band, and its size is rough", "VASP supplied the band edges' small steps from the k-mesh to the true extrema, and the spin–orbit shift", "the comparison with measurements above has no II–VI crystal; in a separate one, electron barriers on ZnS, ZnTe and CdTe were nearly 0.4 eV too low"], "caution": "Some of these results are doubtful; see the notes after them.", "electron_barrier_eV": 1.65, "hole_barrier_eV": 0.64, "hse06_band_gap_eV": 2.29, "interface_energy_J_per_m2": 1.54, "interface_energy_with_no_reservoir_J_per_m2": 2.04, "values_are": "means over the cells", "cells_without_a_result": 0, "barrier_standard_error_eV": 0.13, "barrier_standard_error_is": "from these cells' scatter", "chemical_potentials_against_the_elements_eV": {"Zn": -0.85, "Se": -0.85, "Nb": -1.16, "Pt": -0.58}, "cells": [{"contact_face": "(103)", "contact_strains_percent": [0.9, 0.4], "area_angstrom2": 96.3, "formula": "Nb27Pt55Se53Zn46", "electron_barrier_eV": 1.72, "hole_barrier_eV": 0.57, "interface_energy_J_per_m2": 1.47, "rough_electron_barriers_at_the_semiconductors_upper_and_lower_faces_from_the_field_in_its_middle_eV": [1.52, 1.92], "k_mesh": [4, 2, 1], "largest_force_eV_per_angstrom": 0.097, "relaxation_settled": true, "thickest_mixed_layer_angstrom": 0.3, "contact_atoms": 82, "contact_atoms_over_3.6_angstrom_from_the_semiconductors": 55, "structure_from_the_learned_potential": {"lattice_angstrom": [[8.015, 0.0, 0.0], [0.0, 12.022, 0.0], [-2.058, 1.854, 37.505]], "species": ["Pt", "Nb", "Nb", "Pt", "Pt", "Nb", "Pt", "Nb", "Pt", "Pt", "Pt", "Pt", "Zn", "Pt", "Nb", "Pt", "Nb", "Nb", "Pt", "Pt", "Pt", "Pt", "Pt", "Pt", "Se", "Se", "Se", "Se", "Se", "Se", "Zn", "Zn", "Zn", "Zn", "Se", "Se", "Se", "Se", "Se", "Se", "Zn", "Zn", "Zn", "Zn", "Zn", "Zn", "Se", "Se", "Se", "Se", "Se", "Se", "Zn", "Zn", "Zn", "Zn", "Zn", "Zn", "Se", "Se", "Se", "Se", "Se", "Se", "Zn", "Zn", "Zn", "Zn", "Zn", "Zn", "Se", "Se", "Se", "Se", "Se", "Se", "Zn", "Zn", "Zn", "Zn", "Zn", "Zn", "Se", "Se", "Se", "Se", "Se", "Se", "Zn", "Zn", "Zn", "Zn", "Zn", "Zn", "Se", "Se", "Se", "Se", "Se", "Se", "Zn", "Zn", "Zn", "Zn", "Zn", "Zn", "Se", "Se", "Se", "Se", "Se", "Se", "Zn", "Zn", "Zn", "Zn", "Se", "Zn", "Se", "Se", "Se", "Se", "Pt", "Pt", "Pt", "Pt", "Pt", "Pt", "Nb", "Pt", "Nb", "Nb", "Nb", "Pt", "Pt", "Pt", "Pt", "Pt", "Nb", "Pt", "Nb", "Nb", "Nb", "Pt", "Pt", "Pt", "Pt", "Pt", "Pt", "Nb", "Nb", "Nb", "Nb", "Pt", "Pt", "Pt", "Pt", "Pt", "Pt", "Pt", "Pt", "Nb", "Nb", "Nb", "Nb", "Pt", "Pt", "Pt", "Pt", "Pt", "Pt", "Pt", "Pt", "Nb", "Nb", "Nb", "Nb", "Pt", "Pt", "Pt", "Pt"], "cartesian_positions_angstrom": [[2.009, 8.152, -14.907], [4.016, 10.057, -14.863], [8.014, 10.057, -14.862], [0.013, 6.088, -14.798], [4.005, 6.088, -14.799], [2.007, 4.131, -14.807], [6.016, 8.097, -14.836], [6.016, 4.119, -14.791], [6.016, 0.082, -14.734], [2.009, 0.112, -14.72], [3.994, 2.185, -14.732], [0.022, 2.184, -14.732], [2.009, 6.332, -13.022], [2.008, 10.128, -12.93], [6.015, 6.188, -12.868], [6.016, 10.132, -12.879], [8.012, 0.109, -12.845], [4.021, 0.108, -12.846], [4.009, 8.079, -12.83], [0.013, 8.078, -12.829], [3.962, 4.169, -12.78], [0.059, 4.169, -12.78], [6.015, 2.078, -12.76], [2.009, 2.086, -12.665], [3.983, 10.076, -11.186], [0.042, 10.076, -11.185], [4.088, 1.955, -11.132], [7.945, 1.958, -11.132], [4.056, 6.11, -11.118], [7.969, 6.108, -11.12], [2.013, 4.019, -10.838], [6.013, 10.066, -9.508], [6.009, 5.919, -9.5], [2.003, 10.04, -9.102], [2.007, 7.813, -8.542], [6.012, 3.796, -8.565], [2.003, 0.24, -8.553], [6.012, 0.162, -8.55], [2.006, 4.073, -8.497], [6.015, 7.999, -8.339], [4.039, 3.981, -7.176], [7.986, 3.981, -7.178], [4.008, 12.07, -7.132], [0.0, 12.07, -7.13], [0.122, 7.995, -7.0], [3.892, 7.996, -7.0], [4.007, 2.02, -5.653], [4.008, 5.965, -5.653], [4.0, 10.048, -5.666], [-0.001, 2.021, -5.653], [-0.0, 5.965, -5.654], [0.006, 10.046, -5.666], [6.011, 10.018, -4.25], [6.011, 2.004, -4.25], [6.011, 6.011, -4.25], [2.004, 10.018, -4.25], [2.004, 2.004, -4.25], [2.004, 6.011, -4.25], [6.011, 12.022, -2.834], [6.011, 4.007, -2.834], [6.011, 8.014, -2.834], [2.004, 12.022, -2.834], [2.004, 4.007, -2.834], [2.004, 8.014, -2.834], [0.0, 8.014, -1.417], [0.0, 0.0, -1.417], [0.0, 4.007, -1.417], [4.007, 8.014, -1.417], [4.007, 0.0, -1.417], [4.007, 4.007, -1.417], [0.0, 10.018, 0.0], [0.0, 2.004, 0.0], [0.0, 6.011, 0.0], [4.007, 10.018, 0.0], [4.007, 2.004, 0.0], [4.007, 6.011, 0.0], [2.004, 6.011, 1.417], [2.004, 10.018, 1.417], [2.004, 2.004, 1.417], [6.011, 6.011, 1.417], [6.011, 10.018, 1.417], [6.011, 2.004, 1.417], [2.004, 8.014, 2.834], [2.004, 12.022, 2.834], [2.004, 4.007, 2.834], [6.011, 8.014, 2.834], [6.011, 12.022, 2.834], [6.011, 4.007, 2.834], [4.007, 4.007, 4.25], [4.007, 8.014, 4.25], [4.007, 0.0, 4.25], [0.0, 4.007, 4.25], [0.0, 8.014, 4.25], [0.0, 0.0, 4.25], [3.986, 6.003, 5.65], [4.019, 10.021, 5.676], [4.004, 2.011, 5.732], [-0.016, 6.007, 5.64], [0.008, 10.019, 5.634], [-0.001, 2.007, 5.659], [1.992, 9.885, 7.05], [5.985, 5.994, 7.072], [1.987, 6.01, 7.079], [6.047, 10.004, 7.102], [1.955, 2.158, 7.114], [6.057, 2.038, 7.159], [6.32, -0.008, 8.498], [6.14, 7.981, 8.479], [2.004, 11.982, 8.479], [1.8, 7.972, 8.525], [6.196, 4.071, 8.579], [1.782, 4.084, 8.6], [3.981, 8.147, 9.337], [3.995, 3.909, 9.32], [4.193, 11.959, 9.385], [1.064, 11.528, 10.622], [7.77, 9.435, 10.901], [7.968, 5.679, 11.007], [3.952, 1.953, 11.087], [7.888, 2.055, 11.089], [3.971, 6.012, 11.128], [3.984, 10.04, 11.163], [1.929, 6.016, 12.661], [5.997, 6.019, 12.67], [1.934, 10.02, 12.697], [6.015, 9.99, 12.731], [7.969, 3.886, 12.804], [3.965, 3.932, 12.811], [3.969, 7.98, 12.764], [7.984, 0.072, 12.832], [1.968, 1.935, 12.87], [5.93, 1.907, 12.872], [7.974, 7.931, 12.853], [7.965, 5.893, 14.691], [5.917, -0.028, 14.713], [2.002, -0.017, 14.726], [1.986, 8.029, 14.633], [5.94, 8.022, 14.651], [7.97, 10.027, 14.714], [3.959, 5.953, 14.727], [5.956, 3.964, 14.753], [1.963, 3.965, 14.751], [3.953, 10.058, 14.743], [3.954, 1.956, 14.742], [7.96, 2.008, 14.814], [7.964, 4.008, 16.739], [1.946, 10.01, 16.706], [3.96, 4.004, 16.732], [5.97, 10.012, 16.705], [7.963, -0.039, 16.723], [1.958, 5.966, 16.7], [3.957, -0.041, 16.731], [5.959, 5.97, 16.703], [7.97, 7.948, 16.682], [1.959, 1.972, 16.766], [3.956, 7.991, 16.698], [5.951, 1.968, 16.762], [7.966, 5.995, 18.687], [1.948, -0.01, 18.702], [3.957, 6.008, 18.692], [5.967, -0.01, 18.702], [7.964, 1.994, 18.738], [1.954, 7.978, 18.705], [3.957, 1.978, 18.737], [5.962, 7.977, 18.703], [7.964, 9.952, 18.708], [1.966, 3.963, 18.756], [3.958, 9.955, 18.718], [5.95, 3.962, 18.756], [7.965, 7.966, 20.671], [1.962, 1.996, 20.734], [3.958, 7.965, 20.683], [5.953, 1.996, 20.735], [7.964, 3.955, 20.713], [1.954, 9.962, 20.691], [3.956, 4.0, 20.763], [5.962, 9.961, 20.69], [7.964, 11.988, 20.693], [1.942, 5.956, 20.745], [3.958, 11.96, 20.7], [5.973, 5.956, 20.744]]}, "structure_relaxed_in_r2scan": {"lattice_angstrom": [[8.015, 0.0, 0.0], [0.0, 12.022, 0.0], [-2.06, 1.803, 37.456]], "species": ["Pt", "Nb", "Nb", "Pt", "Pt", "Nb", "Pt", "Nb", "Pt", "Pt", "Pt", "Pt", "Zn", "Pt", "Nb", "Pt", "Nb", "Nb", "Pt", "Pt", "Pt", "Pt", "Pt", "Pt", "Se", "Se", "Se", "Se", "Se", "Se", "Zn", "Zn", "Zn", "Zn", "Se", "Se", "Se", "Se", "Se", "Se", "Zn", "Zn", "Zn", "Zn", "Zn", "Zn", "Se", "Se", "Se", "Se", "Se", "Se", "Zn", "Zn", "Zn", "Zn", "Zn", "Zn", "Se", "Se", "Se", "Se", "Se", "Se", "Zn", "Zn", "Zn", "Zn", "Zn", "Zn", "Se", "Se", "Se", "Se", "Se", "Se", "Zn", "Zn", "Zn", "Zn", "Zn", "Zn", "Se", "Se", "Se", "Se", "Se", "Se", "Zn", "Zn", "Zn", "Zn", "Zn", "Zn", "Se", "Se", "Se", "Se", "Se", "Se", "Zn", "Zn", "Zn", "Zn", "Zn", "Zn", "Se", "Se", "Se", "Se", "Se", "Se", "Zn", "Zn", "Zn", "Zn", "Se", "Zn", "Se", "Se", "Se", "Se", "Pt", "Pt", "Pt", "Pt", "Pt", "Pt", "Nb", "Pt", "Nb", "Nb", "Nb", "Pt", "Pt", "Pt", "Pt", "Pt", "Nb", "Pt", "Nb", "Nb", "Nb", "Pt", "Pt", "Pt", "Pt", "Pt", "Pt", "Nb", "Nb", "Nb", "Nb", "Pt", "Pt", "Pt", "Pt", "Pt", "Pt", "Pt", "Pt", "Nb", "Nb", "Nb", "Nb", "Pt", "Pt", "Pt", "Pt", "Pt", "Pt", "Pt", "Pt", "Nb", "Nb", "Nb", "Nb", "Pt", "Pt", "Pt", "Pt"], "cartesian_positions_angstrom": [[2.008, 8.171, -14.896], [4.024, 10.078, -14.845], [8.006, 10.078, -14.845], [0.014, 6.081, -14.814], [4.001, 6.081, -14.813], [2.008, 4.122, -14.795], [6.015, 8.09, -14.825], [6.016, 4.135, -14.765], [6.016, 0.111, -14.76], [2.008, 0.13, -14.735], [3.99, 2.188, -14.73], [0.025, 2.188, -14.73], [2.008, 6.358, -13.015], [2.009, 10.145, -12.938], [6.014, 6.176, -12.88], [6.016, 10.182, -12.886], [8.018, 0.11, -12.854], [4.015, 0.11, -12.854], [4.016, 8.076, -12.839], [0.001, 8.076, -12.838], [3.973, 4.158, -12.784], [0.047, 4.16, -12.785], [6.018, 2.08, -12.784], [2.009, 2.094, -12.684], [3.982, 10.07, -11.186], [0.03, 10.068, -11.186], [4.094, 1.984, -11.128], [7.941, 1.981, -11.126], [4.066, 6.08, -11.095], [7.963, 6.079, -11.095], [2.009, 4.042, -10.856], [6.015, 10.054, -9.493], [6.013, 5.912, -9.466], [2.005, 10.021, -9.076], [2.005, 7.793, -8.535], [6.013, 3.776, -8.565], [2.004, 0.23, -8.568], [6.012, 0.165, -8.565], [2.006, 4.026, -8.514], [6.013, 7.998, -8.323], [4.043, 3.98, -7.168], [7.983, 3.981, -7.168], [4.008, 12.068, -7.127], [0.001, 12.068, -7.127], [0.13, 7.993, -6.983], [3.881, 7.994, -6.983], [4.006, 2.017, -5.66], [4.008, 5.962, -5.657], [4.001, 10.049, -5.673], [0.002, 2.017, -5.66], [0.0, 5.962, -5.657], [0.006, 10.049, -5.673], [6.011, 10.018, -4.25], [6.011, 2.004, -4.25], [6.011, 6.011, -4.25], [2.004, 10.018, -4.25], [2.004, 2.004, -4.25], [2.004, 6.011, -4.25], [6.011, 12.022, -2.834], [6.011, 4.007, -2.834], [6.011, 8.014, -2.834], [2.004, 12.022, -2.834], [2.004, 4.007, -2.834], [2.004, 8.014, -2.834], [0.0, 8.014, -1.417], [0.0, 0.0, -1.417], [0.0, 4.007, -1.417], [4.007, 8.014, -1.417], [4.007, 0.0, -1.417], [4.007, 4.007, -1.417], [0.0, 10.018, 0.0], [0.0, 2.004, 0.0], [0.0, 6.011, 0.0], [4.007, 10.018, 0.0], [4.007, 2.004, 0.0], [4.007, 6.011, 0.0], [2.004, 6.011, 1.417], [2.004, 10.018, 1.417], [2.004, 2.004, 1.417], [6.011, 6.011, 1.417], [6.011, 10.018, 1.417], [6.011, 2.004, 1.417], [2.004, 8.014, 2.834], [2.004, 12.022, 2.834], [2.004, 4.007, 2.834], [6.011, 8.014, 2.834], [6.011, 12.022, 2.834], [6.011, 4.007, 2.834], [4.007, 4.007, 4.25], [4.007, 8.014, 4.25], [4.007, 0.0, 4.25], [0.0, 4.007, 4.25], [0.0, 8.014, 4.25], [0.0, 0.0, 4.25], [3.99, 6.008, 5.668], [4.02, 10.02, 5.689], [4.011, 2.013, 5.738], [-0.012, 6.01, 5.645], [0.008, 10.018, 5.643], [0.001, 2.01, 5.663], [1.99, 9.88, 7.052], [5.997, 5.999, 7.065], [1.985, 6.014, 7.072], [6.049, 10.016, 7.096], [1.96, 2.168, 7.095], [6.058, 2.035, 7.148], [6.334, 0.0, 8.508], [6.151, 7.992, 8.5], [1.992, 11.99, 8.487], [1.786, 7.971, 8.545], [6.211, 4.078, 8.585], [1.782, 4.087, 8.598], [3.977, 8.168, 9.286], [4.001, 3.922, 9.289], [4.194, 11.973, 9.347], [1.19, 11.534, 10.697], [7.762, 9.454, 10.904], [7.953, 5.666, 11.002], [3.955, 1.976, 11.111], [7.898, 2.08, 11.106], [3.966, 5.996, 11.143], [3.975, 10.012, 11.144], [1.941, 6.047, 12.701], [5.974, 6.05, 12.715], [1.93, 10.008, 12.73], [6.019, 9.976, 12.762], [7.964, 3.918, 12.825], [3.956, 3.971, 12.822], [3.959, 8.007, 12.825], [7.98, 0.084, 12.848], [1.952, 1.948, 12.869], [5.947, 1.945, 12.881], [7.96, 7.931, 12.854], [7.967, 5.918, 14.696], [5.905, 0.005, 14.714], [2.008, 0.013, 14.732], [1.964, 8.039, 14.659], [5.943, 8.022, 14.69], [7.96, 10.048, 14.715], [3.949, 5.971, 14.741], [5.952, 3.978, 14.759], [1.953, 3.974, 14.753], [3.953, 10.066, 14.748], [3.951, 1.974, 14.742], [7.958, 2.012, 14.824], [7.962, 3.992, 16.731], [1.939, 10.01, 16.693], [3.954, 4.003, 16.722], [5.971, 10.006, 16.691], [7.963, -0.022, 16.726], [1.939, 5.964, 16.699], [3.957, -0.05, 16.709], [5.972, 5.965, 16.699], [7.968, 7.959, 16.693], [1.963, 1.975, 16.767], [3.949, 7.999, 16.702], [5.945, 1.974, 16.765], [7.963, 5.982, 18.678], [1.957, -0.042, 18.681], [3.955, 5.996, 18.675], [5.955, -0.044, 18.68], [7.963, 1.958, 18.733], [1.947, 7.961, 18.695], [3.955, 1.954, 18.715], [5.964, 7.959, 18.692], [7.963, 9.954, 18.696], [1.966, 3.949, 18.738], [3.955, 9.941, 18.695], [5.943, 3.949, 18.74], [7.962, 7.949, 20.658], [1.965, 1.953, 20.691], [3.956, 7.94, 20.653], [5.947, 1.953, 20.691], [7.963, 3.926, 20.687], [1.951, 9.93, 20.662], [3.955, 3.975, 20.748], [5.96, 9.929, 20.661], [7.962, 11.968, 20.668], [1.943, 5.918, 20.712], [3.956, 11.927, 20.682], [5.969, 5.918, 20.712]]}}, {"contact_face": "(010)", "contact_strains_percent": [0.9, -0.2], "area_angstrom2": 48.2, "formula": "Nb14Pt28Se26Zn23", "electron_barrier_eV": 1.99, "hole_barrier_eV": 0.3, "interface_energy_J_per_m2": 1.46, "rough_electron_barriers_at_the_semiconductors_upper_and_lower_faces_from_the_field_in_its_middle_eV": [1.93, 2.05], "k_mesh": [6, 4, 1], "largest_force_eV_per_angstrom": 0.049, "relaxation_settled": true, "thickest_mixed_layer_angstrom": 0.0, "contact_atoms": 42, "contact_atoms_over_3.6_angstrom_from_the_semiconductors": 28, "structure_from_the_learned_potential": {"lattice_angstrom": [[4.007, 4.007, 0.0], [-8.015, 4.007, 0.0], [-0.037, -0.002, 37.316]], "species": ["Nb", "Pt", "Pt", "Pt", "Pt", "Nb", "Nb", "Nb", "Pt", "Pt", "Pt", "Pt", "Se", "Se", "Se", "Zn", "Zn", "Se", "Se", "Se", "Zn", "Zn", "Zn", "Se", "Se", "Se", "Zn", "Zn", "Zn", "Se", "Se", "Se", "Zn", "Zn", "Zn", "Se", "Se", "Se", "Zn", "Zn", "Zn", "Se", "Se", "Se", "Zn", "Zn", "Zn", "Se", "Se", "Se", "Zn", "Zn", "Zn", "Se", "Se", "Se", "Zn", "Zn", "Se", "Se", "Zn", "Pt", "Pt", "Pt", "Pt", "Nb", "Nb", "Nb", "Pt", "Pt", "Nb", "Pt", "Pt", "Nb", "Nb", "Pt", "Pt", "Pt", "Pt", "Nb", "Nb", "Pt", "Pt", "Pt", "Pt", "Nb", "Nb", "Pt", "Pt", "Pt", "Pt"], "cartesian_positions_angstrom": [[-1.999, 4.008, -14.746], [-6.029, 4.036, -14.735], [-3.97, 5.99, -14.735], [2.032, 3.985, -14.736], [-0.025, 2.033, -14.734], [-4.001, 2.005, -14.707], [2.01, 2.006, -12.871], [-8.009, 4.008, -12.866], [-1.995, 6.014, -12.725], [-2.0, 1.997, -12.725], [0.004, 3.985, -12.71], [-3.999, 4.034, -12.714], [-4.004, 2.01, -11.173], [-4.193, 6.201, -11.022], [0.197, 1.818, -11.02], [-1.991, 3.998, -10.854], [-6.008, 6.015, -9.009], [-2.002, 4.018, -8.515], [-6.032, 3.777, -8.499], [2.024, 4.245, -8.501], [-4.029, 3.966, -7.146], [0.026, 4.044, -7.144], [-4.008, 8.015, -7.054], [-4.012, 5.976, -5.657], [0.004, 2.036, -5.655], [-0.0, 6.01, -5.645], [-2.004, 2.004, -4.25], [-2.004, 6.011, -4.25], [2.004, 2.004, -4.25], [-2.004, 4.007, -2.834], [-6.011, 4.007, -2.834], [2.004, 4.007, -2.834], [0.0, 0.0, -1.417], [0.0, 4.007, -1.417], [-4.007, 4.007, -1.417], [0.0, 2.004, 0.0], [0.0, 6.011, 0.0], [-4.007, 6.011, 0.0], [-2.004, 6.011, 1.417], [2.004, 2.004, 1.417], [-2.004, 2.004, 1.417], [-6.011, 4.007, 2.834], [2.004, 4.007, 2.834], [-2.004, 4.007, 2.834], [0.0, 4.007, 4.25], [-4.007, 4.007, 4.25], [-8.014, 4.007, 4.25], [-0.005, 6.011, 5.646], [-3.993, 6.016, 5.662], [-0.022, 1.998, 5.664], [2.002, 2.002, 7.082], [-1.986, 6.024, 7.125], [-2.035, 1.992, 7.123], [1.759, 4.014, 8.507], [-5.77, 3.996, 8.514], [-1.988, 4.009, 8.518], [-0.002, 0.003, 9.026], [-2.045, 4.009, 10.877], [0.135, 1.845, 10.962], [-4.205, 6.181, 10.965], [-0.037, 6.013, 11.038], [-2.005, 1.999, 12.611], [-2.071, 6.021, 12.614], [-4.06, 4.019, 12.64], [-0.016, 4.003, 12.642], [1.972, 2.01, 12.787], [3.976, 4.012, 12.792], [-0.031, 6.014, 14.567], [1.989, 3.999, 14.642], [-6.062, 4.026, 14.644], [-2.036, 4.009, 14.632], [-0.044, 2.022, 14.689], [-4.029, 6.003, 14.69], [1.972, 2.006, 16.639], [3.976, 4.01, 16.639], [-2.009, 5.995, 16.634], [-4.02, 3.984, 16.635], [-0.053, 4.038, 16.636], [-2.064, 2.027, 16.636], [-2.035, 4.008, 18.611], [-0.032, 6.012, 18.611], [1.987, 3.995, 18.612], [-0.018, 1.993, 18.612], [-4.054, 6.028, 18.613], [-6.059, 4.026, 18.614], [1.973, 2.004, 20.584], [3.976, 4.008, 20.584], [-2.013, 5.995, 20.59], [-4.022, 3.988, 20.591], [-0.05, 4.03, 20.593], [-2.059, 2.023, 20.591]]}, "structure_relaxed_in_r2scan": {"lattice_angstrom": [[4.007, 4.007, 0.0], [-8.015, 4.007, 0.0], [-0.039, 0.009, 37.313]], "species": ["Nb", "Pt", "Pt", "Pt", "Pt", "Nb", "Nb", "Nb", "Pt", "Pt", "Pt", "Pt", "Se", "Se", "Se", "Zn", "Zn", "Se", "Se", "Se", "Zn", "Zn", "Zn", "Se", "Se", "Se", "Zn", "Zn", "Zn", "Se", "Se", "Se", "Zn", "Zn", "Zn", "Se", "Se", "Se", "Zn", "Zn", "Zn", "Se", "Se", "Se", "Zn", "Zn", "Zn", "Se", "Se", "Se", "Zn", "Zn", "Zn", "Se", "Se", "Se", "Zn", "Zn", "Se", "Se", "Zn", "Pt", "Pt", "Pt", "Pt", "Nb", "Nb", "Nb", "Pt", "Pt", "Nb", "Pt", "Pt", "Nb", "Nb", "Pt", "Pt", "Pt", "Pt", "Nb", "Nb", "Pt", "Pt", "Pt", "Pt", "Nb", "Nb", "Pt", "Pt", "Pt", "Pt"], "cartesian_positions_angstrom": [[-1.997, 4.001, -14.746], [-6.033, 4.033, -14.733], [-3.985, 5.994, -14.734], [2.04, 3.968, -14.733], [-0.008, 2.008, -14.733], [-4.0, 1.997, -14.698], [2.011, 1.997, -12.847], [-8.008, 4.0, -12.841], [-2.015, 6.014, -12.721], [-1.979, 1.987, -12.721], [0.012, 3.96, -12.704], [-4.005, 4.041, -12.705], [-4.002, 1.998, -11.188], [-4.178, 6.182, -10.987], [0.184, 1.817, -10.987], [-1.995, 3.999, -10.885], [-6.007, 6.01, -8.924], [-2.001, 4.008, -8.544], [-6.029, 3.759, -8.504], [2.026, 4.253, -8.503], [-4.029, 3.969, -7.134], [0.025, 4.041, -7.134], [-4.005, 8.013, -7.043], [-4.011, 5.976, -5.669], [0.004, 2.036, -5.669], [0.0, 6.009, -5.658], [-2.004, 2.004, -4.25], [-2.004, 6.011, -4.25], [2.004, 2.004, -4.25], [-2.004, 4.007, -2.834], [-6.011, 4.007, -2.834], [2.004, 4.007, -2.834], [0.0, 0.0, -1.417], [0.0, 4.007, -1.417], [-4.007, 4.007, -1.417], [0.0, 2.004, 0.0], [0.0, 6.011, 0.0], [-4.007, 6.011, 0.0], [-2.004, 6.011, 1.417], [2.004, 2.004, 1.417], [-2.004, 2.004, 1.417], [-6.011, 4.007, 2.834], [2.004, 4.007, 2.834], [-2.004, 4.007, 2.834], [0.0, 4.007, 4.25], [-4.007, 4.007, 4.25], [-8.014, 4.007, 4.25], [-0.004, 6.012, 5.656], [-3.992, 6.016, 5.669], [-0.021, 1.998, 5.67], [2.001, 2.003, 7.068], [-1.989, 6.025, 7.109], [-2.027, 1.99, 7.109], [1.746, 4.017, 8.505], [-5.761, 3.995, 8.51], [-1.994, 4.01, 8.539], [-0.004, 0.001, 8.94], [-2.039, 4.009, 10.895], [0.126, 1.855, 10.937], [-4.193, 6.166, 10.937], [-0.036, 6.014, 11.071], [-1.988, 1.994, 12.632], [-2.086, 6.026, 12.634], [-4.064, 4.04, 12.659], [-0.009, 3.98, 12.66], [1.973, 2.007, 12.776], [3.976, 4.011, 12.78], [-0.032, 6.014, 14.555], [1.99, 4.0, 14.635], [-6.061, 4.021, 14.635], [-2.035, 4.01, 14.662], [-0.024, 2.002, 14.7], [-4.047, 6.019, 14.701], [1.972, 2.006, 16.658], [3.975, 4.01, 16.654], [-2.013, 6.0, 16.623], [-4.021, 3.99, 16.621], [-0.05, 4.03, 16.621], [-2.059, 2.02, 16.622], [-2.036, 4.01, 18.617], [-0.032, 6.014, 18.607], [1.979, 4.006, 18.62], [-0.03, 2.003, 18.613], [-4.042, 6.017, 18.613], [-6.051, 4.015, 18.62], [1.971, 2.006, 20.575], [3.975, 4.01, 20.574], [-2.015, 5.995, 20.607], [-4.021, 3.996, 20.609], [-0.051, 4.024, 20.609], [-2.057, 2.025, 20.608]]}}, {"contact_face": "(013)", "contact_strains_percent": [0.9, -3.2], "area_angstrom2": 80.3, "formula": "Nb22Pt48Se45Zn40", "electron_barrier_eV": 1.5, "hole_barrier_eV": 0.79, "interface_energy_J_per_m2": 1.54, "rough_electron_barriers_at_the_semiconductors_upper_and_lower_faces_from_the_field_in_its_middle_eV": [1.45, 1.56], "k_mesh": [6, 2, 1], "largest_force_eV_per_angstrom": 0.055, "relaxation_settled": true, "thickest_mixed_layer_angstrom": 0.4, "contact_atoms": 70, "contact_atoms_over_3.6_angstrom_from_the_semiconductors": 42, "structure_from_the_learned_potential": {"lattice_angstrom": [[4.007, 4.007, 0.0], [-12.022, 8.015, 0.0], [-2.692, -1.349, 38.282]], "species": ["Pt", "Nb", "Pt", "Pt", "Nb", "Pt", "Pt", "Pt", "Nb", "Nb", "Pt", "Pt", "Zn", "Nb", "Pt", "Pt", "Pt", "Pt", "Pt", "Pt", "Pt", "Nb", "Nb", "Pt", "Se", "Se", "Se", "Se", "Zn", "Se", "Zn", "Zn", "Zn", "Se", "Se", "Se", "Se", "Se", "Zn", "Zn", "Zn", "Zn", "Zn", "Se", "Se", "Se", "Se", "Se", "Zn", "Zn", "Zn", "Zn", "Zn", "Se", "Se", "Se", "Se", "Se", "Zn", "Zn", "Zn", "Zn", "Zn", "Se", "Se", "Se", "Se", "Se", "Zn", "Zn", "Zn", "Zn", "Zn", "Se", "Se", "Se", "Se", "Se", "Zn", "Zn", "Zn", "Zn", "Zn", "Se", "Se", "Se", "Se", "Se", "Zn", "Zn", "Zn", "Zn", "Zn", "Se", "Se", "Se", "Se", "Se", "Zn", "Zn", "Zn", "Se", "Zn", "Se", "Se", "Se", "Se", "Nb", "Nb", "Pt", "Pt", "Pt", "Pt", "Pt", "Pt", "Pt", "Nb", "Pt", "Zn", "Pt", "Pt", "Nb", "Pt", "Pt", "Pt", "Nb", "Pt", "Pt", "Nb", "Nb", "Pt", "Pt", "Pt", "Pt", "Pt", "Nb", "Nb", "Nb", "Nb", "Pt", "Pt", "Pt", "Pt", "Pt", "Pt", "Pt", "Pt", "Nb", "Nb", "Nb", "Nb", "Pt", "Pt", "Pt", "Pt"], "cartesian_positions_angstrom": [[-7.294, 5.315, -15.695], [-7.929, 7.958, -15.694], [0.765, 3.279, -15.612], [-2.57, 6.59, -15.621], [-5.928, 9.958, -15.679], [-5.278, 7.331, -15.63], [-1.251, 1.272, -15.601], [-4.553, 4.616, -15.607], [-1.914, 3.946, -15.578], [0.093, 5.953, -15.569], [-8.57, 10.606, -15.599], [-10.575, 8.603, -15.542], [-6.104, 4.126, -13.519], [-4.073, 6.138, -13.414], [-7.354, 9.367, -13.432], [-0.778, 2.835, -13.341], [-9.407, 7.429, -13.354], [-6.648, 6.648, -13.266], [-1.464, 5.585, -13.266], [1.3, 4.734, -13.253], [-3.535, 3.51, -13.228], [1.926, 2.088, -13.227], [-0.07, 0.098, -13.218], [-4.645, 8.649, -13.121], [0.171, 5.776, -11.365], [-8.344, 6.37, -11.34], [0.176, 1.773, -11.28], [-8.247, 10.358, -11.247], [-5.576, 7.266, -10.982], [-3.883, 5.492, -10.994], [-6.227, 10.186, -9.701], [-2.021, 5.933, -9.36], [1.866, 2.182, -9.525], [-5.999, 8.039, -8.675], [-5.976, 4.139, -8.604], [1.955, 4.252, -8.484], [-1.94, 3.78, -8.489], [-10.079, 8.11, -8.345], [-3.972, 3.987, -7.152], [-3.892, 7.98, -7.162], [-0.017, 4.033, -7.061], [-7.978, 7.973, -7.09], [3.833, 4.031, -7.002], [0.004, 2.018, -5.614], [-8.011, 5.978, -5.701], [-7.999, 9.986, -5.678], [-0.008, 6.035, -5.636], [-4.02, 6.013, -5.694], [-6.011, 10.018, -4.25], [-2.004, 6.011, -4.25], [-6.011, 6.011, -4.25], [2.004, 2.004, -4.25], [-2.004, 2.004, -4.25], [-10.018, 8.014, -2.834], [-2.004, 8.014, -2.834], [-6.011, 8.014, -2.834], [2.004, 4.007, -2.834], [-2.004, 4.007, -2.834], [-4.007, 8.014, -1.417], [0.0, 4.007, -1.417], [-4.007, 4.007, -1.417], [-8.014, 8.014, -1.417], [0.0, 0.0, -1.417], [-8.014, 6.011, 0.0], [0.0, 6.011, 0.0], [-4.007, 6.011, 0.0], [-8.014, 10.018, 0.0], [0.0, 2.004, 0.0], [-2.004, 6.011, 1.417], [2.004, 2.004, 1.417], [-2.004, 2.004, 1.417], [-6.011, 6.011, 1.417], [-6.011, 10.018, 1.417], [-2.004, 8.014, 2.834], [2.004, 4.007, 2.834], [-2.004, 4.007, 2.834], [-6.011, 8.014, 2.834], [-10.018, 8.014, 2.834], [0.0, 4.007, 4.25], [-8.014, 8.014, 4.25], [0.0, 0.0, 4.25], [-4.007, 4.007, 4.25], [-4.007, 8.014, 4.25], [-0.014, 6.007, 5.682], [-8.027, 10.021, 5.646], [-0.014, 2.004, 5.657], [-3.998, 6.005, 5.684], [-7.999, 6.014, 5.662], [-2.009, 1.847, 7.093], [-2.003, 5.963, 7.106], [1.993, 2.007, 7.114], [-6.006, 6.04, 7.082], [-6.018, 10.192, 7.049], [-10.182, 8.062, 8.54], [-1.989, 3.911, 8.518], [-2.022, 8.011, 8.507], [2.163, 3.954, 8.565], [-6.018, 8.12, 8.425], [0.126, 3.78, 9.727], [-3.998, 3.898, 9.883], [-8.107, 8.205, 9.633], [-4.122, 6.047, 11.039], [-4.072, 8.169, 9.863], [-8.03, 6.262, 11.253], [-8.204, 10.19, 11.286], [0.328, 1.713, 11.315], [0.052, 5.795, 11.31], [2.108, 1.901, 13.221], [0.105, -0.108, 13.21], [-6.518, 6.412, 13.335], [-9.279, 7.223, 13.256], [-4.488, 8.484, 13.384], [-1.35, 5.36, 13.336], [-3.349, 3.342, 13.331], [1.432, 4.603, 13.37], [-7.202, 9.183, 13.362], [-3.891, 5.89, 13.514], [-0.645, 2.654, 13.445], [-5.905, 3.887, 13.641], [2.602, 3.41, 15.557], [0.592, 1.408, 15.602], [-6.071, 8.062, 15.641], [-6.725, 10.738, 15.626], [-8.742, 8.716, 15.622], [-2.693, 4.708, 15.706], [-0.056, 4.063, 15.7], [-3.419, 7.407, 15.737], [-5.407, 5.433, 15.728], [-2.055, 2.063, 15.706], [-8.072, 6.063, 15.646], [-0.692, 6.717, 15.789], [0.426, 5.585, 18.043], [-5.598, 9.602, 17.928], [-1.584, 3.587, 18.015], [-7.604, 7.597, 17.926], [-10.262, 8.25, 17.955], [-4.246, 4.241, 18.042], [-8.258, 10.253, 17.948], [-2.239, 6.245, 18.032], [-6.915, 4.912, 18.056], [-0.893, 0.891, 17.996], [-4.906, 6.911, 18.066], [1.113, 2.895, 17.992], [-5.77, 3.764, 20.317], [-11.788, 7.772, 20.298], [-3.762, 5.768, 20.331], [-9.778, 9.78, 20.302], [-0.414, 2.415, 20.347], [-6.433, 6.428, 20.332], [1.588, 4.419, 20.34], [-4.429, 8.43, 20.337], [-9.088, 7.081, 20.304], [-3.073, 3.078, 20.403], [-7.089, 9.089, 20.287], [-1.071, 5.077, 20.403]]}, "structure_relaxed_in_r2scan": {"lattice_angstrom": [[4.007, 4.007, 0.0], [-12.022, 8.015, 0.0], [-2.716, -1.329, 38.258]], "species": ["Pt", "Nb", "Pt", "Pt", "Nb", "Pt", "Pt", "Pt", "Nb", "Nb", "Pt", "Pt", "Zn", "Nb", "Pt", "Pt", "Pt", "Pt", "Pt", "Pt", "Pt", "Nb", "Nb", "Pt", "Se", "Se", "Se", "Se", "Zn", "Se", "Zn", "Zn", "Zn", "Se", "Se", "Se", "Se", "Se", "Zn", "Zn", "Zn", "Zn", "Zn", "Se", "Se", "Se", "Se", "Se", "Zn", "Zn", "Zn", "Zn", "Zn", "Se", "Se", "Se", "Se", "Se", "Zn", "Zn", "Zn", "Zn", "Zn", "Se", "Se", "Se", "Se", "Se", "Zn", "Zn", "Zn", "Zn", "Zn", "Se", "Se", "Se", "Se", "Se", "Zn", "Zn", "Zn", "Zn", "Zn", "Se", "Se", "Se", "Se", "Se", "Zn", "Zn", "Zn", "Zn", "Zn", "Se", "Se", "Se", "Se", "Se", "Zn", "Zn", "Zn", "Se", "Zn", "Se", "Se", "Se", "Se", "Nb", "Nb", "Pt", "Pt", "Pt", "Pt", "Pt", "Pt", "Pt", "Nb", "Pt", "Zn", "Pt", "Pt", "Nb", "Pt", "Pt", "Pt", "Nb", "Pt", "Pt", "Nb", "Nb", "Pt", "Pt", "Pt", "Pt", "Pt", "Nb", "Nb", "Nb", "Nb", "Pt", "Pt", "Pt", "Pt", "Pt", "Pt", "Pt", "Pt", "Nb", "Nb", "Nb", "Nb", "Pt", "Pt", "Pt", "Pt"], "cartesian_positions_angstrom": [[-7.282, 5.293, -15.676], [-7.898, 7.931, -15.679], [0.798, 3.252, -15.628], [-2.561, 6.565, -15.649], [-5.921, 9.919, -15.672], [-5.237, 7.28, -15.59], [-1.225, 1.231, -15.622], [-4.538, 4.594, -15.641], [-1.891, 3.918, -15.577], [0.114, 5.925, -15.59], [-8.564, 10.589, -15.639], [-10.555, 8.576, -15.568], [-6.089, 4.107, -13.537], [-4.009, 6.06, -13.413], [-7.372, 9.364, -13.44], [-0.761, 2.806, -13.408], [-9.399, 7.398, -13.365], [-6.627, 6.672, -13.264], [-1.438, 5.556, -13.262], [1.314, 4.736, -13.325], [-3.529, 3.465, -13.258], [1.926, 2.06, -13.257], [-0.032, 0.084, -13.24], [-4.676, 8.612, -13.178], [0.261, 5.742, -11.414], [-8.321, 6.281, -11.396], [0.199, 1.77, -11.298], [-8.249, 10.366, -11.231], [-5.628, 7.321, -10.968], [-3.934, 5.581, -10.962], [-6.277, 10.214, -9.679], [-2.129, 5.972, -9.254], [1.874, 2.215, -9.52], [-6.013, 8.067, -8.662], [-5.982, 4.18, -8.587], [1.946, 4.282, -8.468], [-1.958, 3.787, -8.512], [-10.079, 8.138, -8.346], [-3.977, 3.989, -7.138], [-3.89, 8.0, -7.137], [-0.034, 4.038, -7.061], [-7.989, 7.992, -7.076], [3.821, 4.043, -6.994], [0.003, 2.031, -5.616], [-8.013, 5.994, -5.697], [-8.001, 10.001, -5.674], [-0.011, 6.038, -5.638], [-4.02, 6.021, -5.694], [-6.011, 10.018, -4.25], [-2.004, 6.011, -4.25], [-6.011, 6.011, -4.25], [2.004, 2.004, -4.25], [-2.004, 2.004, -4.25], [-10.018, 8.014, -2.834], [-2.004, 8.014, -2.834], [-6.011, 8.014, -2.834], [2.004, 4.007, -2.834], [-2.004, 4.007, -2.834], [-4.007, 8.014, -1.417], [0.0, 4.007, -1.417], [-4.007, 4.007, -1.417], [-8.014, 8.014, -1.417], [0.0, 0.0, -1.417], [-8.014, 6.011, 0.0], [0.0, 6.011, 0.0], [-4.007, 6.011, 0.0], [-8.014, 10.018, 0.0], [0.0, 2.004, 0.0], [-2.004, 6.011, 1.417], [2.004, 2.004, 1.417], [-2.004, 2.004, 1.417], [-6.011, 6.011, 1.417], [-6.011, 10.018, 1.417], [-2.004, 8.014, 2.834], [2.004, 4.007, 2.834], [-2.004, 4.007, 2.834], [-6.011, 8.014, 2.834], [-10.018, 8.014, 2.834], [0.0, 4.007, 4.25], [-8.014, 8.014, 4.25], [0.0, 0.0, 4.25], [-4.007, 4.007, 4.25], [-4.007, 8.014, 4.25], [-0.012, 6.006, 5.688], [-8.019, 10.024, 5.645], [-0.004, 2.005, 5.66], [-3.987, 6.004, 5.691], [-7.983, 6.012, 5.667], [-2.004, 1.833, 7.077], [-1.996, 5.969, 7.118], [2.008, 2.01, 7.11], [-5.99, 6.032, 7.09], [-6.004, 10.187, 7.034], [-10.182, 8.059, 8.522], [-1.973, 3.893, 8.52], [-2.006, 8.011, 8.535], [2.187, 3.959, 8.576], [-6.007, 8.119, 8.428], [0.136, 3.655, 9.675], [-3.974, 3.914, 9.89], [-8.107, 8.236, 9.611], [-4.008, 6.05, 11.026], [-4.076, 8.194, 9.884], [-8.023, 6.298, 11.264], [-8.202, 10.196, 11.279], [0.367, 1.678, 11.291], [0.13, 5.781, 11.427], [2.116, 1.905, 13.227], [0.092, -0.114, 13.236], [-6.527, 6.431, 13.335], [-9.257, 7.195, 13.277], [-4.497, 8.501, 13.352], [-1.371, 5.312, 13.33], [-3.3, 3.365, 13.31], [1.418, 4.606, 13.36], [-7.226, 9.2, 13.401], [-3.948, 5.932, 13.511], [-0.618, 2.624, 13.437], [-5.913, 3.889, 13.606], [2.581, 3.416, 15.578], [0.572, 1.407, 15.644], [-6.088, 8.079, 15.617], [-6.737, 10.771, 15.617], [-8.784, 8.718, 15.623], [-2.731, 4.732, 15.654], [-0.082, 4.066, 15.659], [-3.434, 7.406, 15.736], [-5.422, 5.439, 15.734], [-2.074, 2.085, 15.655], [-8.091, 6.082, 15.613], [-0.709, 6.723, 15.741], [0.409, 5.593, 18.011], [-5.616, 9.614, 17.918], [-1.606, 3.599, 17.977], [-7.625, 7.602, 17.92], [-10.284, 8.267, 17.939], [-4.272, 4.249, 18.017], [-8.279, 10.267, 17.929], [-2.253, 6.26, 17.994], [-6.938, 4.92, 18.026], [-0.919, 0.908, 17.98], [-4.93, 6.926, 18.061], [1.084, 2.909, 17.979], [-5.772, 3.752, 20.285], [-11.782, 7.753, 20.275], [-3.768, 5.757, 20.312], [-9.771, 9.762, 20.277], [-0.419, 2.404, 20.325], [-6.438, 6.419, 20.324], [1.587, 4.405, 20.296], [-4.437, 8.415, 20.316], [-9.089, 7.063, 20.298], [-3.077, 3.068, 20.361], [-7.089, 9.076, 20.266], [-1.076, 5.068, 20.36]]}}, {"contact_face": "(001)", "contact_strains_percent": [0.9, -4.8], "area_angstrom2": 64.2, "formula": "Nb18Pt38Se29Zn31", "electron_barrier_eV": 1.38, "hole_barrier_eV": 0.91, "interface_energy_J_per_m2": 1.7, "rough_electron_barriers_at_the_semiconductors_upper_and_lower_faces_from_the_field_in_its_middle_eV": [1.21, 1.54], "k_mesh": [6, 2, 1], "largest_force_eV_per_angstrom": 0.065, "relaxation_settled": true, "thickest_mixed_layer_angstrom": 0.0, "contact_atoms": 56, "contact_atoms_over_3.6_angstrom_from_the_semiconductors": 37, "structure_from_the_learned_potential": {"lattice_angstrom": [[4.007, 4.007, 0.0], [-8.015, 8.015, 0.0], [1.002, -0.998, 35.587]], "species": ["Nb", "Nb", "Nb", "Nb", "Nb", "Nb", "Pt", "Pt", "Pt", "Pt", "Pt", "Pt", "Pt", "Pt", "Zn", "Zn", "Zn", "Se", "Se", "Se", "Se", "Zn", "Zn", "Zn", "Zn", "Se", "Se", "Se", "Se", "Zn", "Zn", "Zn", "Zn", "Se", "Se", "Se", "Se", "Zn", "Zn", "Zn", "Zn", "Se", "Se", "Se", "Se", "Zn", "Zn", "Zn", "Zn", "Se", "Se", "Se", "Se", "Zn", "Zn", "Zn", "Zn", "Se", "Se", "Se", "Se", "Zn", "Zn", "Zn", "Zn", "Se", "Se", "Se", "Se", "Zn", "Zn", "Zn", "Zn", "Se", "Pt", "Pt", "Pt", "Pt", "Pt", "Pt", "Nb", "Nb", "Nb", "Nb", "Nb", "Nb", "Pt", "Pt", "Pt", "Pt", "Pt", "Pt", "Pt", "Pt", "Pt", "Pt", "Pt", "Pt", "Nb", "Nb", "Nb", "Nb", "Nb", "Nb", "Pt", "Pt", "Pt", "Pt", "Pt", "Pt", "Pt", "Pt", "Pt", "Pt", "Pt", "Pt"], "cartesian_positions_angstrom": [[-2.003, 10.027, -13.537], [-4.006, 8.023, -13.523], [0.649, 7.371, -13.325], [-0.651, 0.658, -13.322], [-1.352, 5.338, -13.307], [1.35, 2.692, -13.306], [-1.818, 7.852, -11.918], [-6.186, 8.191, -11.913], [-4.148, 10.167, -11.896], [-3.857, 5.874, -11.9], [0.112, 5.873, -11.198], [-0.101, 2.15, -11.193], [-2.005, 3.924, -11.116], [2.018, 4.096, -11.11], [-1.996, 10.023, -10.265], [-2.136, 6.175, -9.818], [-5.875, 9.864, -9.809], [2.014, 3.996, -8.495], [-2.014, 4.023, -8.503], [-5.968, 7.87, -8.496], [-2.046, 8.163, -8.498], [-0.002, 4.008, -7.124], [4.02, 4.014, -7.116], [-4.02, 3.999, -7.121], [-4.006, 8.014, -7.038], [0.003, 2.0, -5.673], [-0.004, 6.015, -5.674], [-4.003, 5.995, -5.656], [-4.012, 10.032, -5.655], [-6.011, 6.011, -4.25], [2.004, 2.004, -4.25], [-2.004, 2.004, -4.25], [-2.004, 6.011, -4.25], [-6.011, 8.014, -2.834], [2.004, 4.007, -2.834], [-2.004, 4.007, -2.834], [-2.004, 8.014, -2.834], [0.0, 8.014, -1.417], [-4.007, 8.014, -1.417], [4.007, 4.007, -1.417], [0.0, 4.007, -1.417], [-4.007, 6.011, 0.0], [-4.007, 10.018, 0.0], [0.0, 2.004, 0.0], [0.0, 6.011, 0.0], [-2.004, 2.004, 1.417], [-2.004, 6.011, 1.417], [-2.004, 10.018, 1.417], [2.004, 2.004, 1.417], [-2.004, 4.007, 2.834], [-2.004, 8.014, 2.834], [-6.011, 8.014, 2.834], [2.004, 4.007, 2.834], [4.007, 4.007, 4.25], [0.0, 4.007, 4.25], [0.0, 8.014, 4.25], [-4.007, 8.014, 4.25], [-0.003, 2.003, 5.655], [0.039, 5.999, 5.689], [-4.009, 6.011, 5.65], [-4.049, 10.028, 5.69], [-6.006, 6.062, 7.048], [-2.01, 5.96, 7.047], [2.062, 5.89, 7.138], [1.941, 2.124, 7.134], [-1.855, 3.946, 8.464], [-2.009, 8.014, 8.411], [-6.164, 8.076, 8.465], [1.999, 4.005, 8.726], [0.084, 7.558, 9.657], [-4.097, 8.482, 9.664], [-0.077, 4.251, 10.332], [-3.932, 11.787, 10.332], [-4.014, 6.014, 10.718], [-2.399, 4.409, 11.848], [-3.552, 9.577, 11.86], [-0.456, 6.473, 11.857], [-5.612, 7.634, 11.851], [0.002, 2.021, 12.039], [2.007, 4.024, 12.043], [-5.018, 5.028, 12.999], [-3.002, 7.016, 12.999], [-5.685, 9.716, 13.511], [-2.336, 2.33, 13.512], [-7.69, 7.718, 13.53], [-0.33, 4.327, 13.531], [-3.215, 9.246, 14.679], [-0.795, 6.807, 14.678], [-5.209, 7.232, 14.676], [-2.807, 4.813, 14.676], [-0.0, 2.017, 14.933], [2.003, 4.02, 14.939], [-5.592, 9.612, 16.32], [-3.003, 7.03, 16.448], [-0.42, 4.439, 16.323], [-7.594, 7.612, 16.322], [-5.01, 5.021, 16.448], [-2.423, 2.438, 16.321], [-5.348, 7.363, 17.846], [-2.67, 4.685, 17.84], [-0.001, 2.016, 17.705], [-3.344, 9.365, 17.845], [-0.666, 6.688, 17.852], [2.002, 4.02, 17.701], [-5.737, 9.761, 19.199], [-3.005, 7.026, 19.276], [-0.27, 4.29, 19.201], [-7.742, 7.754, 19.199], [-5.008, 5.023, 19.278], [-2.272, 2.289, 19.2], [-5.386, 7.417, 20.758], [-2.621, 4.639, 20.761], [0.003, 2.014, 20.938], [-3.388, 9.416, 20.762], [-0.623, 6.64, 20.757], [2.004, 4.028, 20.939]]}, "structure_relaxed_in_r2scan": {"lattice_angstrom": [[4.007, 4.007, 0.0], [-8.015, 8.015, 0.0], [1.002, -0.996, 35.459]], "species": ["Nb", "Nb", "Nb", "Nb", "Nb", "Nb", "Pt", "Pt", "Pt", "Pt", "Pt", "Pt", "Pt", "Pt", "Zn", "Zn", "Zn", "Se", "Se", "Se", "Se", "Zn", "Zn", "Zn", "Zn", "Se", "Se", "Se", "Se", "Zn", "Zn", "Zn", "Zn", "Se", "Se", "Se", "Se", "Zn", "Zn", "Zn", "Zn", "Se", "Se", "Se", "Se", "Zn", "Zn", "Zn", "Zn", "Se", "Se", "Se", "Se", "Zn", "Zn", "Zn", "Zn", "Se", "Se", "Se", "Se", "Zn", "Zn", "Zn", "Zn", "Se", "Se", "Se", "Se", "Zn", "Zn", "Zn", "Zn", "Se", "Pt", "Pt", "Pt", "Pt", "Pt", "Pt", "Nb", "Nb", "Nb", "Nb", "Nb", "Nb", "Pt", "Pt", "Pt", "Pt", "Pt", "Pt", "Pt", "Pt", "Pt", "Pt", "Pt", "Pt", "Nb", "Nb", "Nb", "Nb", "Nb", "Nb", "Pt", "Pt", "Pt", "Pt", "Pt", "Pt", "Pt", "Pt", "Pt", "Pt", "Pt", "Pt"], "cartesian_positions_angstrom": [[-2.003, 10.025, -13.439], [-4.005, 8.018, -13.423], [0.654, 7.334, -13.266], [-0.654, 0.69, -13.268], [-1.354, 5.285, -13.238], [1.351, 2.743, -13.235], [-1.819, 7.811, -11.89], [-6.19, 8.224, -11.886], [-4.167, 10.201, -11.878], [-3.844, 5.836, -11.88], [0.071, 5.844, -11.172], [-0.065, 2.17, -11.169], [-2.05, 3.855, -11.084], [2.056, 4.161, -11.082], [-2.005, 10.019, -10.297], [-2.168, 6.14, -9.82], [-5.84, 9.895, -9.815], [2.018, 3.992, -8.481], [-2.017, 4.029, -8.482], [-5.974, 7.867, -8.512], [-2.04, 8.164, -8.512], [0.0, 4.009, -7.108], [4.027, 4.012, -7.11], [-4.024, 4.006, -7.111], [-4.006, 8.015, -7.054], [0.004, 2.001, -5.672], [-0.003, 6.017, -5.672], [-4.004, 6.004, -5.658], [-4.01, 10.027, -5.658], [-6.011, 6.011, -4.25], [2.004, 2.004, -4.25], [-2.004, 2.004, -4.25], [-2.004, 6.011, -4.25], [-6.011, 8.014, -2.834], [2.004, 4.007, -2.834], [-2.004, 4.007, -2.834], [-2.004, 8.014, -2.834], [0.0, 8.014, -1.417], [-4.007, 8.014, -1.417], [4.007, 4.007, -1.417], [0.0, 4.007, -1.417], [-4.007, 6.011, 0.0], [-4.007, 10.018, 0.0], [0.0, 2.004, 0.0], [0.0, 6.011, 0.0], [-2.004, 2.004, 1.417], [-2.004, 6.011, 1.417], [-2.004, 10.018, 1.417], [2.004, 2.004, 1.417], [-2.004, 4.007, 2.834], [-2.004, 8.014, 2.834], [-6.011, 8.014, 2.834], [2.004, 4.007, 2.834], [4.007, 4.007, 4.25], [0.0, 4.007, 4.25], [0.0, 8.014, 4.25], [-4.007, 8.014, 4.25], [0.0, 2.004, 5.667], [0.045, 6.002, 5.699], [-4.008, 6.011, 5.648], [-4.053, 10.029, 5.698], [-6.002, 6.039, 7.044], [-2.014, 5.988, 7.044], [2.064, 5.898, 7.155], [1.943, 2.122, 7.156], [-1.865, 3.975, 8.455], [-2.006, 8.018, 8.444], [-6.15, 8.053, 8.454], [2.004, 4.011, 8.761], [0.102, 7.542, 9.683], [-4.112, 8.496, 9.686], [-0.116, 4.254, 10.343], [-3.888, 11.791, 10.346], [-4.006, 6.015, 10.81], [-2.378, 4.372, 11.822], [-3.52, 9.562, 11.864], [-0.485, 6.485, 11.865], [-5.63, 7.664, 11.827], [-0.002, 2.015, 12.022], [2.002, 4.02, 12.017], [-5.024, 5.019, 13.064], [-2.992, 7.021, 13.063], [-5.684, 9.711, 13.473], [-2.333, 2.332, 13.476], [-7.687, 7.72, 13.495], [-0.327, 4.323, 13.499], [-3.26, 9.284, 14.699], [-0.749, 6.765, 14.698], [-5.25, 7.267, 14.714], [-2.766, 4.778, 14.715], [0.001, 2.014, 14.925], [2.004, 4.018, 14.916], [-5.609, 9.63, 16.293], [-2.998, 7.033, 16.389], [-0.402, 4.417, 16.296], [-7.611, 7.625, 16.294], [-5.018, 5.012, 16.389], [-2.406, 2.415, 16.292], [-5.342, 7.358, 17.798], [-2.673, 4.688, 17.784], [-0.002, 2.015, 17.677], [-3.336, 9.355, 17.801], [-0.67, 6.695, 17.813], [2.006, 4.018, 17.669], [-5.722, 9.745, 19.159], [-3.004, 7.025, 19.223], [-0.289, 4.304, 19.157], [-7.727, 7.732, 19.155], [-5.011, 5.02, 19.225], [-2.29, 2.308, 19.155], [-5.372, 7.406, 20.67], [-2.632, 4.64, 20.681], [0.001, 2.006, 20.792], [-3.38, 9.409, 20.689], [-0.638, 6.64, 20.674], [2.005, 4.028, 20.792]]}}], "notes_on_the_results": {"notes": ["in cells 1, 2 and 3 the two interfaces together are rich in the semiconductor's anions, as the search could choose among a face's endings and add atoms; a real contact with fewer to draw on could have another barrier", "the search could add or remove atoms at the chemical potentials given, as if from a reservoir, and the interface energy includes what that gained; had the two crystals been their only source, with pure elements left over, the same cells would give 2.04 J/m², or less if those elements reacted in turn", "the calculated gap is 0.2 to 0.4 eV narrower than the measured one"]}, "run_times": ["structure search with the learned potential PET-MAD, 8 runs (91 to 181 atoms): 380 to 1,314 s each on 16 vCPUs (AMD EPYC, Intel Xeon).", "r²SCAN relaxation in our DFT code (181 atoms): 201 s on 60 vCPUs (AMD EPYC).", "r²SCAN single point in our DFT code (181 atoms): 965 s on 60 vCPUs (Intel Xeon).", "r²SCAN relaxation in our DFT code, 3 runs (91 to 155 atoms): 161 to 321 s each on 16 vCPUs (AMD EPYC, Intel Xeon).", "r²SCAN single point in our DFT code, 2 runs (91 to 116 atoms): 179 to 211 s each on 16 vCPUs (AMD EPYC).", "r²SCAN single point in our DFT code (155 atoms): 143 s on 60 vCPUs (Intel Xeon)."]}